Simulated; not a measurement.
{"formula": "TmCo6Ge6", "space_group": "P6/mmm", "property": "relaxed structure and formation energy", "method": {"name": "r²SCAN", "program": "our DFT code", "known_error": "On magnetic metals in our tests, it missed measured formation enthalpies by 0.08 eV per atom and volumes by 2% on average. Its competing phases and elements may have used one too. Put on one zero, their energies agreed within 0.13 meV per atom in nine of ten, but about one magnetic run in fifty ended in another state."}, "notes": ["A learned potential took the relaxation's first steps, and DFT finished it. No distortion of lower symmetry was looked for, except any that an order of spins or orbitals brings, so the crystal may be unstable against one.", "The hull is built from a list of measured and predicted phases of these elements, in the same method. Most of those were relaxed by a learned potential and then loosely by DFT, which in a few left the potential's cell as it was.", "The states at the Fermi level are averaged over about 0.1 eV.", "A label such as Ge1 counts that element's sites, in the structure's order.", "The formation energy is relative to hcp Tm (taken without spin, though weak 5d moments would lower that metal by about 25 meV per atom in r²SCAN with 4f frozen), ferromagnetic fcc Co (lower in r²SCAN than its usual form) and diamond Ge.", "Our list of phases has no other structure of this formula, so none was compared.", "Tm is calculated as trivalent, with its 4f electrons held in the core, so their moment and levels are left out. Its PAW file is pslibrary's, regenerated with an added f projector that was set by agreement with VASP.", "Holding 4f in the core leaves false steps in formation energy from one lanthanide to the next. The energy above the hull mostly cancels these steps. r²SCAN puts the magnetic metals Cr, Fe and Co too low in energy beside many of their compounds, so one that has been made can seem unstable, most of all where that element is among its competing phases. In our tests, the formation energies of CoSb, Co₂P, Zr₂Co, HfCo₂, FeGe, FeSi and Cr₃Si lay about 0.1 to 0.2 eV per atom above measured ones, but those of Pt's alloys with Cr or Fe (CrPt₃, FePt, FePt₃ and Fe₃Pt) lay about as far below. A frozen 4f shell overstates the lanthanides' contraction.", "A non-collinear magnetic order, of which none was calculated, may be lower.", "r²SCAN can give a metal moments that are too large, or that the real one lacks, and can choose the wrong order."], "structure": {"cell": {"a": 5.049, "c": 7.758}, "sites": [["Tm", "1a", 0, 0, 0], ["Co", "6i", 0.5, 0, 0.2505], ["Ge", "2c", "1/3", "2/3", 0], ["Ge", "2d", "1/3", "2/3", 0.5], ["Ge", "2e", 0, 0, 0.3444]], "relaxed_in": "r²SCAN", "before_relaxation": {"source": "a calculated one from the Materials Project", "space_group": "P6/mmm", "cell": {"a": 5.079, "c": 7.853}, "sites": [["Tm", "1a", 0, 0, 0], ["Co", "6i", 0.5, 0, 0.2503], ["Ge", "2c", "1/3", "2/3", 0], ["Ge", "2d", "1/3", "2/3", 0.5], ["Ge", "2e", 0, 0, 0.3439]]}}, "values": {"formation_energy_eV_per_atom": -0.212, "energy_above_hull_meV_per_atom": 62, "band_gap_eV": 0.0, "states_at_fermi_level_per_eV_per_atom": 0.23, "unenhanced_sommerfeld_coefficient_mJ_per_K2_per_mol_of_atoms": 0.55, "density_g_per_cm3": 9.29, "volume_Å3_per_atom": 13.17, "magnetic_order_without_4f_moments": "antiferromagnetic", "kind_of_order_is_decided_in_this_method": true, "net_moment_without_4f_moments_μB_per_formula_unit": 0.0, "dimensions_of_bonding": 3, "is_polar": false, "nearest_neighbours_Å": {"Ge–Ge": 2.41, "Co–Ge": 2.42, "Tm–Ge": 2.67}, "neighbours": {"Tm": "8 Ge (2 at 2.67 and 6 at 2.92 Å) and 12 Co at 3.19 Å", "Co": "6 Ge (2 at 2.42, 2 at 2.43 and 2 at 2.63 Å), 4 Co at 2.52 Å and 2 Tm at 3.19 Å", "Ge1": "6 Co at 2.43 Å, 3 Tm at 2.92 Å and 3 Ge at 2.92 Å", "Ge2": "6 Co at 2.42 Å", "Ge3": "1 Ge at 2.41 Å, 6 Co at 2.63 Å and 1 Tm at 2.67 Å"}, "lowest_mixture_of_other_formulas": [{"formula": "CoGe", "space_group": "Pnma", "share_of_atoms": 0.615, "formation_energy_eV_per_atom": -0.104, "structure_is_by_analogy": true}, {"formula": "TmCo2Ge2", "space_group": "I4/mmm", "share_of_atoms": 0.385, "formation_energy_eV_per_atom": -0.544, "structure_is_from": "the Materials Project"}], "energy_above_that_mixture_meV_per_atom": 62}, "notes_on_the_results": {"notes": ["The relaxed crystal is itself among the listed phases, one from the Materials Project, and the Materials Project or the COD lists a sample in its space group."]}, "run_times": {"relaxation_and_ground_state": ["The learned potential PET-OMat, first guess at the structure, which DFT may not use (13 atoms): 14 s on 4 vCPUs (AMD EPYC).", "Our DFT code, r²SCAN single point, 8 runs (13 atoms): from 12 s (245 k-points, light settings) to 26 s (294 k-points, spin-polarised, light settings) on 4 vCPUs (AMD EPYC), summing to 2.7 min.", "Our DFT code, r²SCAN single point, 14 runs (spin-polarised): from 13 s (13 atoms, 245 k-points, light settings) to 2.9 min (26 atoms, 144 k-points, light settings) on 16 vCPUs (AMD EPYC), summing to 9.6 min.", "Our DFT code, r²SCAN relaxation, 6 runs (13 atoms, 320 k-points): from 12 s (6 steps) to 68 s (spin-polarised, 6 steps) on 16 vCPUs (AMD EPYC), summing to 3.9 min.", "Our DFT code, r²SCAN single point, 3 runs (13 atoms, 245 k-points, spin-polarised, light settings): 3.3 to 4.7 min each on 16 vCPUs (AMD EPYC), summing to 13 min.", "Our DFT code, r²SCAN single point with band energies (13 atoms, 600 k-points, bands at 244 k-points, spin-polarised): 89 s on 16 vCPUs (AMD EPYC).", "Together these used 7.5 vCPU-hours."]}}